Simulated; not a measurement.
{"formula": "BaY6Si3B6O24F2", "space_group": "P3m1", "property": "relaxed structure and formation energy", "method": {"name": "r²SCAN", "program": "dft", "known_error": "On oxides and halides in our tests, it missed measured formation enthalpies by 0.07 eV per atom and volumes by 1% on average. Its competing phases and elements may have used any of our builds. Put on one zero, their energies agreed within 0.13 meV per atom in nine of ten, but about one magnetic run in fifty ended in another state."}, "notes": ["A learned potential took the relaxation's first steps, and DFT finished it. No distortion of lower symmetry was looked for, except any that an order of spins or orbitals brings, so the crystal may be unstable against one.", "The hull is built from a list of measured and predicted phases of these elements, in the same method. Most of those were relaxed by a learned potential and then loosely by DFT, which in a few left the potential's cell as it was.", "In our tests the cohesive energies of 22 transition metals missed by 0.4 eV per atom on average, and a compound carries its elements' errors in proportion.", "A label such as Y1 counts that element's sites, in the structure's order.", "Our list of phases has no other structure of this formula, so none was compared.", "The gap in r²SCAN is typically 20 to 30% too narrow, by our tests."], "values": {"formation_energy_eV_per_atom": -3.365, "energy_above_hull_meV_per_atom": 0, "cohesive_energy_eV_per_atom": 6.88, "band_gap_eV": 5.92, "gap_is_direct": false, "least_direct_gap_eV": 5.95, "density_g_per_cm3": 4.48, "volume_Å3_per_atom": 10.95, "magnetic_order": "none", "dimensions_of_bonding": 3, "is_polar": true, "nearest_neighbours_Å": {"B–O": 1.42, "Si–O": 1.6, "Y–O": 2.26, "Y–F": 2.37, "Ba–O": 2.79}, "neighbours": {"Ba": "15 O (9 at 2.79 to 2.90 and 6 at 3.29 to 3.44 Å) [3 more O at 3.82 Å]", "Y1": "7 O at 2.26 to 2.53 Å and 1 F at 2.39 Å", "Y2": "7 O (5 at 2.27 to 2.31 and 2 at 2.91 Å) and 1 F at 2.37 Å [1 more O at 3.09 Å]", "Si": "4 O (1 at 1.60, 1 at 1.62 and 2 at 1.66 Å) [SiO₄ tetrahedron, angles 102 to 111°]", "B": "4 O (1 at 1.42, 2 at 1.48 and 1 at 1.54 Å)", "O1": "2 B at 1.48 Å (129° apart), 1 Y at 2.53 Å and 2 Ba at 2.79 and 3.44 Å", "O2 and O3": "1 Si at 1.60 to 1.62 Å and 2 Y at 2.26 to 2.28 Å", "O4": "2 B at 1.48 Å (129° apart) and 1 Y at 2.31 Å", "O5": "1 B at 1.42 Å, 2 Y at 2.27 and 2.33 Å and 1 Ba at 2.90 Å", "O6": "1 B at 1.54 Å, 1 Si at 1.66 Å (B–O–Si 114°) and 2 Y at 2.40 and 2.91 Å", "F1 and F2": "3 Y at 2.37 to 2.39 Å"}, "shortest_distances_of_other_pairs_Å": {"Y–B": 3.07, "Y–Si": 3.38, "Ba–B": 3.46, "Y–Y": 3.75, "Ba–Y": 3.98}, "lowest_mixture_of_other_formulas": [{"formula": "YBO3", "space_group": "Cmcm", "share_of_atoms": 0.571, "formation_energy_eV_per_atom": -3.377, "structure_is_from": "the Materials Project"}, {"formula": "BaSi2B2O8", "space_group": "Pnma", "share_of_atoms": 0.186, "formation_energy_eV_per_atom": -2.998, "structure_is_from": "the Materials Project"}, {"formula": "Y3Si3O10F", "space_group": "P2_1/c", "share_of_atoms": 0.121, "formation_energy_eV_per_atom": -3.561, "structure_is_from": "the Materials Project"}, {"formula": "SiO2", "space_group": "P3_221", "share_of_atoms": 0.064, "formation_energy_eV_per_atom": -3.021, "structure_is_from": "the Materials Project"}, {"formula": "Ba4Y3F17", "space_group": "P1", "share_of_atoms": 0.057, "formation_energy_eV_per_atom": -4.376, "structure_is_from": "the Materials Project"}], "energy_above_that_mixture_meV_per_atom": -2}, "measured": ["Measured on BaY6Si3B6O24F2 (P3): volume 10.99 Å³/atom (diffraction)."], "structure": {"cell": {"a": 10.644, "c": 4.687}, "sites": [["Ba", "1a", 0, 0, -0.0074], ["Y", "3d", 0.2151, 0.7849, 0.0511], ["Y", "3d", 0.7842, 0.2158, 0.0038], ["Si", "3d", 0.4927, 0.5073, 0.6022], ["B", "6e", 0.2505, 0.0002, 0.5223], ["O", "3d", 0.1105, 0.8895, 0.4007], ["O", "3d", 0.4262, 0.5738, 0.8221], ["O", "3d", 0.5694, 0.4306, 0.7713], ["O", "3d", 0.856, 0.144, 0.4076], ["O", "6e", 0.002, 0.263, 0.8243], ["O", "6e", 0.0261, 0.3922, 0.3806], ["F", "1b", "1/3", "2/3", 0.2585], ["F", "1c", "2/3", "1/3", 0.2064]], "relaxed_in": "r²SCAN", "before_relaxation": {"source": "a calculated one from the Materials Project", "space_group": "P3m1", "cell": {"a": 10.737, "c": 4.75}, "sites": [["Ba", "1a", 0, 0, 0], ["Y", "3d", 0.215, 0.785, 0.0497], ["Y", "3d", 0.7844, 0.2156, 0.0039], ["Si", "3d", 0.493, 0.507, 0.6041], ["B", "6e", 0.2508, 0.0001, 0.5222], ["O", "3d", 0.1115, 0.8885, 0.4004], ["O", "3d", 0.4261, 0.5739, 0.8223], ["O", "3d", 0.5694, 0.4306, 0.7745], ["O", "3d", 0.8566, 0.1434, 0.4066], ["O", "6e", 0.0019, 0.2629, 0.8228], ["O", "6e", 0.0254, 0.392, 0.3819], ["F", "1b", "1/3", "2/3", 0.2559], ["F", "1c", "2/3", "1/3", 0.2068]]}}, "notes_on_the_results": {"notes": ["Through its 15 O, Ba shares faces with 2 Ba and 6 Y, edges with 12 B, and corners with 3 Y. Through its 7 O and 1 F, Y1 shares a face with 1 Ba, edges with 4 Y and 2 B, and corners with 1 Ba, 4 Si and 2 B. Through its 7 O and 1 F, Y2 shares a face with 1 Ba, edges with 4 Y and 2 B, and corners with 4 Si and 2 B. Through its 4 O, Si shares corners with 8 Y and 2 B. Through its 4 O, B shares edges with 2 Ba and 2 Y, and corners with 2 Y, 1 Si and 2 B (B–O–B 129°).", "The formation energy is relative to bcc Ba, hcp Y (ferromagnetic in r²SCAN, unlike the real metal; the moments lower that metal by about 40 meV per Y atom), diamond Si, α-rhombohedral B, O₂ molecules and F₂ molecules.", "The relaxed crystal is itself among the listed phases, one from the Materials Project, and the Materials Project or the COD lists a sample in its space group.", "No moments survive from a start with parallel spins.", "The band gap is indirect, from A to Γ. The least direct gap lies at Γ."]}, "run_times": {"relaxation_and_ground_state": ["The learned potential PET-MAD, first guess at the structure, which DFT may not use (42 atoms): 17 s on 4 vCPUs (AMD EPYC).", "r²SCAN single point, 2 runs (42 atoms): 59 s (36 k-points, spin-polarised) and 68 s (96 k-points) on 4 vCPUs.", "r²SCAN relaxation (42 atoms, 36 k-points, 5 steps): 5 s on one H100 GPU.", "r²SCAN single point with band energies (42 atoms, 36 k-points, bands at 44 k-points): 27 s on 16 vCPUs (AMD EPYC).", "r²SCAN single point with band energies (42 atoms, 36 k-points, bands at 28 k-points): 4 s on one H100 GPU.", "Together these used 17 vCPU-minutes and 8 s of an H100."]}}